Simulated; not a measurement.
{"formula": "GaCrGeO6", "space_group": "P4_2nm", "property": "magnetic moments under pressure", "method": {"name": "r²SCAN+U (U = 1 eV on Cr), from cells of slightly less and more volume with the shape and atoms relaxed, at 0 K", "program": "dft", "known_error": "In our tests of r²SCAN on three strongly magnetic metals, the net moment's fall with pressure was within 12% of the measured one in two of them, but three times too small in YFe₂, and in 29 crystals whose d ln m/d ln V was 1 or more, another meta-GGA found no magnetic order in half, and typically differed by a factor of two in the rest."}, "notes": ["The remaining notes are on the crystal's structure and ground state.", "r²SCAN+U can choose the wrong magnetic order, or give one to a crystal that really has none."], "caution": "The crystal's structure or ground state is in some doubt; see the notes after the results.", "values": {"log_moment_slope_with_log_volume": 3.12, "hydrostatic_bulk_modulus_GPa": 233}, "structure": {"cell": {"a": 4.425, "c": 8.733}, "sites": [["Ga", "2a", 0, 0, 0], ["Cr", "2a", 0, 0, 0.3337], ["Ge", "2a", 0, 0, 0.667], ["O", "4c", 0.1889, 0.1889, 0.4978], ["O", "4c", 0.1996, 0.1996, 0.1717], ["O", "4c", 0.2031, 0.2031, 0.8274]], "relaxed_in": "r²SCAN+U (U = 1 eV on Cr)", "starting_structure": "a calculated one from the Alexandria database"}, "ground_state": {"method": "r²SCAN+U", "program": "dft", "energy_above_hull_meV_per_atom": 91, "magnetic_order": "ferromagnetic", "kind_of_order_is_decided_in_this_method": false}, "notes_on_the_results": {"notes": ["With 2% less and more volume (steps of 0.02 in ln V), and the shape and atoms relaxed, in the same magnetic order, the pressure changes by +4.93 and −4.40 GPa, which is a bulk modulus of 233 GPa. Each 1% of volume changes a by 0.40% and c by 0.20%.", "The integral of the spin density's size, which is 0.23 μB per atom, changes by −5.79% when squeezed and by +6.68% when stretched, so d ln m/d ln V is 3.12. The net moment doesn't change.", "The remaining notes are on the crystal's structure and ground state.", "The magnetic order is undecided, since the lowest states are too close to rank with confidence.", "The crystal comes out as a metal with its U, which suits insulators: a U favours moments, and an order of charges or orbitals that would open a gap can be missed."]}, "run_times": {"this_property": ["r²SCAN+U relaxation in a fixed cell, 5 runs (18 atoms, 512 k-points, spin-polarised): from 22 s (2 steps) to 71 s (4 steps) on 16 vCPUs, summing to 4.2 min."]}}